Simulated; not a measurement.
{"formula": "NbAuIn2", "space_group": "P4/mmm", "property": "Mössbauer parameters", "of": {"nucleus": "197Au"}, "method": {"name": "r²SCAN", "program": "dft", "known_error": "Those of linear gold(I) were 11 to 38% too small, and those of square-planar gold(III) up to 1.9 mm/s off, most of all where the measured one is near zero."}, "notes": ["Spin–orbit coupling is left out, which can move the gradients at and beside Au and In. In our tests it moved some heavy elements' by next to nothing, and Bi's in Bi₂Se₃ by over half.", "The line was fitted to shifts from −1.47 to +2.45 mm/s, so one outside that range may be further off."], "structure": {"cell": {"a": 4.367, "c": 4.046}, "sites": [["Nb", "1a", 0, 0, 0], ["Au", "1c", 0.5, 0.5, 0], ["In", "2e", 0, 0.5, 0.5]], "relaxed_in": "r²SCAN", "starting_structure": "a calculated one from the Alexandria database"}, "values": {"sites": {"Au": {"isomer_shift_mm_per_s": null, "quadrupole_splitting_mm_per_s": 2.49, "Vzz_1e21_V_per_m2": 23.5, "asymmetry": 0, "Vzz_axis": "along c"}}}, "ground_state": {"method": "r²SCAN", "program": "dft", "energy_above_hull_meV_per_atom": 108, "magnetic_order": "none"}, "notes_on_the_results": {"notes": ["The parameters are for atoms at rest. Velocities are for the γ ray of 77.3 keV. The splitting has the sign of eQVzz, for the ground level's tabulated quadrupole moment Q of +547 mb (Stone, IAEA, INDC(NDS)-0833, 2021).", "At Au the isomer shift comes out as +2.46 mm/s.", "By Löwdin's projections in the DFT code, Au's d orbitals hold 9.62 electrons, and dxy + dx²−y² − (dxz + dyz)/2 − dz² is −0.03, with z along the axis of Vzz. These counts move charge from anions to cations, so they compare only between sites with like neighbours, and to about 0.03 electron. A positive imbalance makes Vzz more positive, but uneven p orbitals, which aren't counted, often outweigh it.", "The isomer shift is against a source in Pt, from the density at the nucleus by a straight line that is fitted to the measured shifts of 12 sites. It misses those by nearly a fifth of their range, so the shift isn't given as a value."]}, "run_times": {"this_property": ["r²SCAN single point with electric field gradients (4 atoms, 12,996 k-points): 1.9 min on 4 vCPUs (Intel Xeon).", "r²SCAN single point with electric field gradients on a coarser k-mesh as a check (4 atoms, 4,732 k-points): 44 s on 4 vCPUs (Intel Xeon).", "r²SCAN single point (4 atoms, 2,662 k-points): 32 s on 4 vCPUs (Intel Xeon).", "Together these used 13 vCPU-minutes."]}}